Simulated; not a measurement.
{"formula": "CrMnFe6", "space_group": "R-3m", "property": "magnetocrystalline anisotropy and orbital moments", "method": {"name": "r²SCAN with spin–orbit coupling, in the projected form, by second variation, summed by tetrahedra", "program": "dft", "known_error": "On 20 ferromagnetic metals in our tests, given their measured structures and orders, it had the measured easy direction for 16 and the anisotropy constant within a factor of two for 10, but another order can reverse its sign. r²SCAN has no unique form for spins that can tilt. On 60 random magnets with small cells, in the DFT code but with smearing, older PAW data and coarser k-meshes, the spin–orbit part in its multicollinear form, which we trust less, differed from the projected form's by a median of 21%, and had the other sign for 6. In the projected form, second variation came within 10% of self-consistent runs for 56 of the 58 of those that had both."}, "notes": ["These values belong to the calculated collinear order, which may well not be the real one, and another order would have others.", "The anisotropy is for 0 K, and includes the dipolar energy. We haven't tested the orbital moments against measurements.", "The remaining notes are on the crystal's structure and ground state.", "r²SCAN puts the magnetic metals Cr, Fe and Co too low in energy beside many of their compounds, so one that has been made can seem unstable, most of all where that element is among its competing phases.", "r²SCAN can give a metal moments that are too large, or that the real one lacks, and can choose the wrong order."], "structure": {"cell": {"a": 4.099, "c": 19.961}, "sites": [["Cr", "3a", 0, 0, 0], ["Mn", "3b", 0, 0, 0.5], ["Fe", "6c", 0, 0, 0.1239], ["Fe", "6c", 0, 0, 0.2485], ["Fe", "6c", 0, 0, 0.3746]], "relaxed_in": "r²SCAN", "starting_structure": "a calculated one from the Alexandria database"}, "values": {"anisotropy_constant_MJ_per_m3": -0.39, "anisotropy_energy_meV_per_magnetic_atom": -0.029, "easy_plane_at_right_angles_to": "c", "direction_is_clear_of_the_k_point_error": true, "field_that_turns_it_out_of_the_plane_T": 0.5, "spin_magnetisation_T": 1.95, "orbital_moments_μB": {"spins along c": {"Cr": -0.02, "Mn": -0.001, "Fe1": 0.054, "Fe2": 0.044, "Fe3": 0.053}, "spins along a": {"Cr": -0.017, "Mn": 0.009, "Fe1": 0.047, "Fe2": 0.045, "Fe3": 0.051}}}, "ground_state": {"method": "r²SCAN", "program": "dft", "energy_above_hull_meV_per_atom": 97, "magnetic_order": "ferrimagnetic"}, "notes_on_the_results": {"notes": ["In the calculated order, spins are opposed in all of the Cr–Fe1 pairs at 2.47 Å and in none of the Fe1–Fe2 pairs at 2.49 Å. An element's sites are numbered as they come in the structure. The real crystal's pattern can be another.", "Spin–orbit coupling is added to the collinear state by second variation. In r²SCAN the spin moments within atomic spheres are Cr −2.52, Mn 3.25, Fe1 2.76, Fe2 2.71, Fe3 2.77 μB. The magnetic atoms are taken to be those of Cr, Mn, Fe1, Fe2 and Fe3.", "The spins lie in the plane at right angles to c. Along c they cost 0.0293 meV per magnetic atom more, so K = −0.388 MJ/m³, to within about 0.024 from the k-points and how they are summed.", "In meV per magnetic atom, the energy along a less that along c is made of −0.0125 from spin–orbit coupling in second variation with smearing, −0.0037 from removing the smearing and −0.0132 from the dipolar fields between the atoms (without a sample's shape). Half the change in each element's spin–orbit energy is Cr +0.0012, Mn −0.0091, Fe −0.0054. That splits what two elements cause together equally between them, and would add up to the first part if second order were exact.", "Orbital moments are means over a site's atoms, projected on orthogonalised (Löwdin) atomic orbitals, in second variation, and positive where parallel to the atom's spin.", "As a magnet it has no easy axis, and so no magnetic hardness.", "The dipolar part is summed over the spin density of the run without spin–orbit coupling. It leaves out each atom's field on itself, taking an atom to be all the points that lie nearest to it.", "In its projected form, r²SCAN sees the spin density only along the direction that is being tested, so a tilt of the spins away from that direction has no exchange field.", "The finest k-mesh has 4,000 points. The directions' energies are summed on it by tetrahedra, which have no smearing but converge more slowly with the k-mesh. The density, the spin and orbital moments and the elements' shares have a Gaussian smearing of 0.1 eV. The PAW data and the cutoff, of 561 eV, are the defaults of the DFT code."]}, "run_times": {"this_property": ["r²SCAN single point (8 atoms, 500 k-points, spin-polarised): 25 s on 4 vCPUs (Intel Xeon).", "NumPy and SciPy, dipolar sum over the spin density: 3 s on 4 vCPUs (Intel Xeon).", "r²SCAN single point with force-theorem magnetic anisotropy, continued from the converged state (8 atoms, 500 k-points, 4,000-point k-mesh for the non-self-consistent bands, spin-polarised): 3.1 min on 4 vCPUs (Intel Xeon).", "Together these used 14 vCPU-minutes."]}}